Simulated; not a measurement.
{"formula": "GeNb2O6", "space_group": "Cc", "property": "lattice thermal conductivity", "of": {"temperature_K": 600}, "method": {"name": "the phonons' Boltzmann equation with three-phonon, four-phonon and isotope scattering, and wave-like tunnelling between branches, on forces from r²SCAN", "program": "The DFT code, phono3py 4.13 and FourPhonon 1.3, with our own scripts for the force constants", "known_error": "In our test of r²SCAN near 300 K on 7 crystals with such strongly damped phonons, it was typically a factor of 1.4 from the measured value, and mostly too low."}, "notes": ["The crystal is taken as perfectly ordered, and any mixing of its elements on one kind of site, as in a solid solution, would usually lower the conductivity, and greatly if their masses differ widely.", "The conductivity is a mean over directions, for the perfect lattice as it is at 0 K, whether or not that survives to this temperature.", "The force constants were fitted to the forces in 142 randomly displaced supercells, with Born charges found by perturbation theory with r²SCAN.", "The strongest bonds set the cubic forces' share, which says little of a loosely held atom.", "The carriers' medians are weighted by the heat that each mode carries, and that of the free path needn't be the product of the other two. These medians follow whichever modes still carry the heat, so more scattering can raise them.", "Branches are counted from the lowest at each wavevector.", "The phonons' mesh has 378 wavevectors, and a listed mode's share of the heat is that of all its equivalent wavevectors together. The modes nearest Γ also stand for the longer waves that the mesh misses, so their shares, and those of the lowest frequencies, depend on the mesh.", "Tunnelling between branches is in the conductivity, and is left out of the shares of the heat and of the medians.", "The grains' walls are taken to scatter every phonon. The values by axis within one grain have the bulk crystal's tunnelling.", "An element's sites are numbered in the order in which the structure lists them.", "Wavevectors q are in the reciprocal axes of the conventional cell.", "The remaining notes are on the crystal's structure and ground state.", "The gap in r²SCAN is typically 20 to 30% too narrow, by our tests."], "caution": "Some of these results are doubtful; see the notes after them.", "values": {"conductivity_W_per_m_K": 2.6, "conductivity_by_axis_W_per_m_K": {"a": 2.2, "b": 2.5, "c": 3.0}, "isotopically_pure_conductivity_W_per_m_K": 2.6, "conductivity_in_100_nm_grains_W_per_m_K": 2.2, "conductivity_by_axis_within_one_100_nm_grain_W_per_m_K": {"a": 1.8, "b": 2.1, "c": 2.7}, "frequency_below_which_heat_is_carried_in_100_nm_grains_cm-1": {"50%": 64, "90%": 318}, "percent_of_heat_by_the_lowest_three_branches_in_100_nm_grains": 67, "lattice_thermal_diffusivity_mm2_per_s": 0.85, "isochoric_heat_capacity_MJ_per_m3_K": 3.01, "heat_carriers": {"median_free_path_nm": 15, "median_speed_km_per_s": 3.1, "median_lifetime_ps": 4.9, "percent_of_heat_capacity_that_carries_half_the_heat": 0.47}, "frequency_below_which_heat_is_carried_cm-1": {"50%": 58, "90%": 261}, "percent_of_heat_by_frequency_cm-1": {"0 to 100": 76, "100 to 200": 12, "200 to 300": 3, "300 to 400": 2, "400 to 500": 1, "500 to 600": 1, "over 600": 4}, "percent_of_heat_by_branch": {"1": 28, "2": 24, "3": 21, "4": 3, "5": 2, "6": 1, "7 to 54": 19}, "modes_that_carry_the_most_heat": [{"branch": 3, "at": "q = (1/3, 0, 0)", "equivalent_wavevectors": 2, "frequency_cm-1": 39, "speed_km_per_s": 5.8, "lifetime_ps": 16, "percent_of_heat": 4.3}, {"branch": 3, "at": "q = (0, 1/9, 0)", "equivalent_wavevectors": 2, "frequency_cm-1": 46, "speed_km_per_s": 5.8, "lifetime_ps": 10, "percent_of_heat": 3.6}, {"branch": 3, "at": "q = (1/3, 1/9, 0)", "equivalent_wavevectors": 4, "frequency_cm-1": 59, "speed_km_per_s": 5.3, "lifetime_ps": 6.3, "percent_of_heat": 3.0}, {"branch": 1, "at": "q = (0, 0, 1/7)", "equivalent_wavevectors": 2, "frequency_cm-1": 28, "speed_km_per_s": 3.3, "lifetime_ps": 21, "percent_of_heat": 2.8}, {"branch": 3, "at": "q = (0, 0, 1/7)", "equivalent_wavevectors": 2, "frequency_cm-1": 50, "speed_km_per_s": 5.5, "lifetime_ps": 7.8, "percent_of_heat": 2.8}, {"branch": 1, "at": "q = (1/3, 0, 0)", "equivalent_wavevectors": 2, "frequency_cm-1": 20, "speed_km_per_s": 2.9, "lifetime_ps": 38, "percent_of_heat": 2.6}, {"branch": 2, "at": "q = (1/3, 0, 0)", "equivalent_wavevectors": 2, "frequency_cm-1": 22, "speed_km_per_s": 3.4, "lifetime_ps": 25, "percent_of_heat": 2.3}, {"branch": 2, "at": "q = (0, 1/9, 1/7)", "equivalent_wavevectors": 4, "frequency_cm-1": 37, "speed_km_per_s": 3.2, "lifetime_ps": 11, "percent_of_heat": 2.2}], "heat_capacity_weighted_anharmonic_linewidth_percent_of_frequency": 5.8, "cubic_forces_at_classical_thermal_displacements_percent_of_harmonic": 20, "four_phonon_percent_of_heat_carrying_phonons_scattering": 9, "tunnelling_percent_of_conductivity": 32}, "structure": {"cell": {"a": 16.862, "b": 4.876, "c": 5.574, "beta": 89.99}, "sites": [["Ge", "4a", 0, 0.1895, 0], ["Nb", "4a", 0.1627, 0.2457, 0.3805], ["Nb", "4a", 0.3255, 0.2567, 0.0232], ["O", "4a", 0.0599, 0.077, 0.2946], ["O", "4a", 0.1321, 0.4588, 0.6309], ["O", "4a", 0.2083, 0.0612, 0.0457], ["O", "4a", 0.2713, 0.4371, 0.3423], ["O", "4a", 0.3483, 0.0415, 0.7598], ["O", "4a", 0.4213, 0.4253, 0.0756]], "relaxed_in": "r²SCAN", "starting_structure": "a guess, made by putting other elements into another crystal's structure, and relaxing or resizing it with learned potentials"}, "ground_state": {"method": "r²SCAN", "program": "dft", "energy_above_hull_meV_per_atom": 17, "magnetic_order": "none"}, "notes_on_the_results": {"notes": ["The conductivity would be 6% higher without four-phonon scattering, and unchanged in the relaxation-time approximation.", "Our own correction for the longest sound waves, which phono3py's mesh samples poorly, gives 12% of the conductivity.", "Tunnelling isn't calculated again for the mean values without four-phonon scattering, with one isotope of each element and in grains, but is held at 0.83 W/(m K).", "By the fitted force constants, the lowest optical mode at Γ is 86 cm⁻¹, moving the atoms mostly along c, with 67% of its kinetic energy on Ge, 23% on Nb (21% on Nb2) and 10% on O; and the lowest mode of the waves that double the cell, at the zone-boundary point q = (1, 0, 0), is 45 cm⁻¹, moving the atoms mostly along c, with 67% of its kinetic energy on Nb (36% on Nb2 and 30% on Nb1) and 26% on O.", "At 600 K its phonons are strongly damped. Heat then also shifts their frequencies, which is left out, and can change the value by a third or more.", "A separate calculation of its harmonic spectrum, by frozen waves, found no imaginary mode at its own wavevectors."]}, "run_times": {"this_property": ["Drawing of randomly displaced supercells: 3 s on 4 vCPUs (Intel Xeon).", "r²SCAN single point, 136 runs: from 9 s (54 atoms, 2×2×2 k-mesh) to 32 s (90 atoms, 2×2×2 k-mesh) on 16 vCPUs (AMD EPYC), summing to 37 min.", "r²SCAN single point, 10 runs: from 28 s to 36 s (both of those: 54 atoms, 6 k-points) on 4 vCPUs (AMD EPYC), summing to 5.6 min.", "r²SCAN DFPT permittivity and Born charges with their ground state (18 atoms, 72 k-points, further k-points of its own for the field's response): 26 s on 16 vCPUs (AMD EPYC).", "phono3py and FourPhonon, phonon Boltzmann transport with three-phonon scattering and randomly sampled four-phonon processes, after a fit of force constants to given forces (18 atoms, 378 three-phonon q-points): 9.5 min on 16 vCPUs (Intel Xeon).", "Together these used 13 vCPU-hours."]}}